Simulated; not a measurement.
{"material": "amorphous Si₈₁Ca₁₉ oxynitride with 57% N", "family": "silicate glasses and oxynitrides", "design": {"base": "Si", "second": "Ca", "second_percent": 19, "third": null, "third_percent": 0, "fourth": null, "fourth_percent": 0, "nitrogen": 57}, "nominal_atomic_percent": {"Ca": 7.89, "N": 33.33, "O": 25.15, "Si": 33.63}, "method": "One cell of this glass, which learned potentials quenched from the melt and DFT then relaxed. One cell's values scatter about the glass's. Springs kept the hot anions from pairing. So fast a quench leaves more disorder than a real glass has, and the composition may really crystallise or unmix. VASP then calculated the cells in r²SCAN+rVV10 at one k-point, without spin. A cell counts as relaxed if no force is over 0.15 eV/Å. A learned potential proposes how the ions follow a strain or a field, and directions in which it slides are pinned. That can leave one cell's modulus a fifth too high. The moduli are Voigt's averages, an upper bound. Neighbours are counted within 1.32 times the cation's usual distance to its three nearest anions, and their means are over the cations. The mean bond length averages each kind of bond's median. The formation energy is from the elements' crystals and molecules, whose runs had their own cutoff and k-meshes, with no correction. The electrons' responses are plain r²SCAN's. The spectrum is of independent electrons on a finer mesh, with the empty bands raised by HSE06's shift. Tauc's line is fitted where α is 30,000 to 200,000 per cm, and no gap is given where it ends well below the cells' lowest transitions. The index is at 633 nm, from ε∞ in a finite field, with that spectrum's dispersion.", "check_against_measurements": {"summary": "Against measurements on dense films and bulk glasses of oxides and oxynitrides, this method's mean error, and its root-mean-square error in a change, were: density 1% low and 5% (45 cases); Young's modulus 18% low and 21% (29 cases); index 1% high and 3% (34 cases); dielectric constant κ 3% low and 37% (76 cases); Tauc gap 13% low and 23% (31 cases, and 1 with no value). Over amorphous materials of all sorts, they were 1% high and 2% for 50 bond lengths, and 1% high and 13% for 53 coordination numbers. No formation energy or thermal conductivity was compared.", "properties": {"density": {"bar": "met", "least_change_taken_as_resolved": "12%"}, "Young's modulus": {"bar": "missed, with an error in a change of 21% (23% among films), against a bar of 11% and 64% for predicting no change", "least_change_taken_as_resolved": "26%"}, "refractive index": {"bar": "missed, with an error in a change of 4.1% among films, against a bar of 3.5% and 19% for predicting no change", "least_change_taken_as_resolved": "7%"}, "dielectric constant κ": {"bar": "missed, with an error in a change of 37% (45% among films), against a bar of 15% and 90% for predicting no change", "least_change_taken_as_resolved": "57%"}, "Tauc gap": {"bar": "missed, with an error in a change of 23%, against a bar of 9% and 39% for predicting no change", "least_change_taken_as_resolved": "26%"}, "mean bond length": {"bar": "missed, with an error in a change of 2.7% among films, against a bar of 2% and 22% for predicting no change", "least_change_taken_as_resolved": "4%"}, "mean coordination number": {"bar": "missed, with an error in a change of 13% (15% among films), against a bar of 10% and 69% for predicting no change", "least_change_taken_as_resolved": "17%"}}}, "atoms_in_the_cell": {"Ca": 8, "N": 34, "O": 25, "Si": 34}, "density_g_per_cm3": 2.808, "youngs_modulus_gpa": 139.47, "mean_coordination": 4.31, "mean_bond_length_angstrom": 1.888, "formation_energy_ev_per_atom": -1.908, "static_dielectric_constant": 8.1, "refractive_index": 1.827, "tauc_gap_ev": 5.31, "bulk_modulus_gpa": 89.953, "shear_modulus_gpa": 56.166, "electronic_dielectric_constant": 3.257, "hse06_gap_between_levels_at_gamma_ev": 4.589, "failures": [], "structure_from_the_learned_potential": {"cubic_cell_side_angstrom": 10.831, "positions_angstrom": {"Ca": [[9.063, 1.988, 6.016], [1.8, 9.231, 4.729], [3.172, 1.317, 10.437], [6.398, 0.178, 0.411], [2.646, 4.801, 3.886], [6.796, 6.87, 5.666], [6.85, 7.055, 1.977], [8.372, 3.659, 0.551]], "N": [[1.292, 0.461, 5.718], [9.351, 5.733, 5.158], [8.312, 8.582, 8.189], [10.424, 3.814, 6.961], [5.437, 1.235, 9.048], [1.689, 9.167, 0.853], [8.488, 0.553, 4.021], [10.715, 1.343, 8.005], [8.768, 5.596, 2.434], [1.74, 7.606, 9.633], [8.593, 3.204, 4.099], [4.536, 4.239, 5.231], [10.511, 7.424, 1.39], [5.796, 1.977, 6.318], [10.085, 8.272, 9.811], [4.934, 6.89, 7.132], [2.297, 5.484, 7.925], [1.691, 3.173, 9.155], [7.253, 3.325, 9.195], [2.22, 2.821, 6.728], [7.72, 0.337, 7.282], [2.278, 8.059, 6.904], [4.727, 3.091, 0.012], [5.981, 2.413, 3.616], [4.447, 4.556, 2.532], [10.213, 10.149, 1.989], [8.044, 1.553, 1.711], [3.485, 9.131, 3.142], [8.787, 5.741, 8.187], [10.688, 6.823, 7.261], [2.046, 0.509, 2.061], [4.61, 4.007, 8.113], [5.944, 10.498, 4.165], [8.178, 8.745, 2.972]], "O": [[4.043, 6.189, 9.785], [5.733, 7.798, 3.917], [0.505, 5.53, 3.091], [1.853, 5.16, 10.727], [3.75, 1.157, 4.859], [3.83, 9.151, 8.409], [10.057, 9.944, 6.628], [10.273, 2.678, 10.284], [4.278, 9.165, 5.691], [1.627, 2.985, 1.176], [6.416, 5.871, 9.106], [10.606, 1.801, 2.545], [7.832, 9.068, 5.571], [1.342, 6.174, 5.291], [1.305, 10.094, 8.345], [0.677, 0.545, 10.6], [4.23, 10.444, 0.732], [6.773, 5.152, 4.015], [10.685, 7.99, 3.951], [7.476, 9.103, 0.007], [1.861, 2.597, 3.939], [6.835, 4.539, 6.824], [10.479, 4.711, 0.596], [6.516, 5.025, 0.867], [9.091, 0.079, 9.83]], "Si": [[5.144, 4.275, 1.074], [10.762, 6.398, 4.397], [2.839, 3.845, 7.957], [1.373, 2.003, 2.476], [9.522, 7.344, 8.424], [10.272, 5.788, 1.797], [4.955, 5.908, 8.464], [5.453, 4.108, 3.823], [5.416, 3.678, 6.512], [10.304, 1.159, 9.668], [7.646, 2.056, 3.336], [0.492, 0.015, 7.11], [0.693, 2.833, 7.703], [0.609, 8.065, 0.059], [9.775, 8.555, 2.551], [2.437, 6.087, 9.574], [6.349, 1.086, 7.663], [1.473, 6.591, 6.901], [0.872, 3.748, 10.704], [3.103, 9.904, 1.739], [5.369, 1.241, 4.728], [5.623, 2.894, 9.431], [0.809, 10.55, 1.174], [2.314, 1.742, 5.37], [2.225, 8.791, 8.478], [8.445, 9.721, 6.946], [7.41, 4.795, 8.406], [4.029, 8.251, 6.995], [9.354, 0.729, 2.492], [9.811, 5.336, 6.849], [7.612, 9.872, 4.102], [8.653, 9.276, 9.796], [8.426, 4.822, 3.888], [4.847, 9.115, 4.114]]}}, "structure_relaxed_by_dft": {"cubic_cell_side_angstrom": 10.836, "positions_angstrom": {"Ca": [[9.035, 1.978, 6.026], [1.802, 9.257, 4.707], [3.177, 1.333, 10.454], [6.417, 0.18, 0.413], [2.646, 4.8, 3.906], [6.796, 6.863, 5.671], [6.858, 7.027, 2.021], [8.39, 3.65, 0.539]], "N": [[1.277, 0.467, 5.707], [9.352, 5.735, 5.169], [8.32, 8.573, 8.19], [10.412, 3.799, 6.945], [5.41, 1.243, 9.044], [1.699, 9.179, 0.856], [8.495, 0.553, 4.024], [10.71, 1.344, 8.007], [8.79, 5.61, 2.459], [1.742, 7.625, 9.625], [8.598, 3.2, 4.111], [4.546, 4.25, 5.237], [10.533, 7.424, 1.392], [5.813, 1.982, 6.313], [10.087, 8.272, 9.824], [4.946, 6.904, 7.141], [2.309, 5.497, 7.925], [1.691, 3.179, 9.153], [7.249, 3.321, 9.203], [2.21, 2.825, 6.727], [7.694, 0.313, 7.292], [2.287, 8.067, 6.895], [4.718, 3.101, 0.009], [5.981, 2.415, 3.611], [4.44, 4.56, 2.537], [10.222, 10.153, 1.99], [8.06, 1.559, 1.711], [3.493, 9.14, 3.148], [8.802, 5.733, 8.202], [10.701, 6.822, 7.278], [2.053, 0.512, 2.067], [4.614, 4.014, 8.113], [5.951, 10.504, 4.166], [8.186, 8.744, 2.972]], "O": [[4.047, 6.186, 9.8], [5.741, 7.799, 3.931], [0.512, 5.526, 3.097], [1.828, 5.18, 10.713], [3.753, 1.158, 4.873], [3.836, 9.167, 8.408], [10.043, 9.957, 6.626], [10.278, 2.684, 10.274], [4.291, 9.181, 5.695], [1.634, 2.992, 1.172], [6.425, 5.875, 9.114], [10.621, 1.798, 2.539], [7.823, 9.059, 5.57], [1.331, 6.17, 5.299], [1.298, 10.099, 8.332], [0.679, 0.554, 10.606], [4.249, 10.479, 0.752], [6.779, 5.156, 4.007], [10.693, 7.993, 3.951], [7.474, 9.113, 0.002], [1.874, 2.601, 3.936], [6.844, 4.545, 6.832], [10.481, 4.704, 0.604], [6.541, 4.987, 0.899], [9.094, 0.076, 9.834]], "Si": [[5.148, 4.264, 1.086], [10.76, 6.397, 4.4], [2.839, 3.852, 7.949], [1.383, 2.008, 2.472], [9.532, 7.341, 8.436], [10.288, 5.79, 1.801], [4.962, 5.921, 8.475], [5.453, 4.113, 3.823], [5.425, 3.681, 6.514], [10.307, 1.157, 9.67], [7.649, 2.061, 3.331], [0.478, 0.019, 7.103], [0.682, 2.834, 7.706], [0.618, 8.074, 0.059], [9.785, 8.555, 2.548], [2.44, 6.104, 9.572], [6.323, 1.07, 7.663], [1.477, 6.599, 6.907], [0.876, 3.752, 10.704], [3.111, 9.917, 1.741], [5.373, 1.243, 4.725], [5.616, 2.9, 9.433], [0.813, 10.564, 1.177], [2.309, 1.744, 5.371], [2.226, 8.805, 8.473], [8.433, 9.711, 6.947], [7.42, 4.793, 8.42], [4.038, 8.264, 6.995], [9.362, 0.728, 2.492], [9.821, 5.331, 6.855], [7.619, 9.874, 4.099], [8.654, 9.276, 9.794], [8.437, 4.821, 3.901], [4.857, 9.125, 4.117]]}}, "run_times": ["melt and quench on the learned potential PET-MAD-S 1.6 (with VASP's single points, to correct its pressure), 6 runs (99 to 104 atoms): 3,250 to 8,914 s each on 4 vCPUs (AMD EPYC, Intel Xeon).", "r²SCAN+rVV10 relaxation in VASP, 6 runs (99 to 104 atoms): 212 to 688 s each on 16 vCPUs (AMD EPYC, Intel Xeon).", "r²SCAN response to a field in VASP, 4 runs (101 to 104 atoms): 984 to 1,497 s each on 16 vCPUs (AMD EPYC, Intel Xeon).", "r²SCAN+rVV10 force constants in VASP, 4 runs (101 to 104 atoms): 544 to 842 s each on 16 vCPUs (AMD EPYC).", "r²SCAN+rVV10 elastic constants in VASP, 6 runs (99 to 104 atoms): 649 to 1,099 s each on 16 vCPUs (AMD EPYC).", "HSE06 levels in VASP, 4 runs (101 to 104 atoms): 145 to 212 s each on 16 vCPUs (AMD EPYC).", "r²SCAN optical spectrum in VASP, 4 runs (101 to 104 atoms): 595 to 949 s each on 16 vCPUs (AMD EPYC)."]}